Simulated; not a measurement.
{"formula": "NaWCl6", "space_group": "C2/c", "property": "band gap", "method": {"name": "HSE06, without phonons or spin–orbit coupling", "program": "dft", "known_error": "In our one test on a magnet of a 4d or 5d metal HSE06's gap was about 2 eV wider than the measured one, and in 44 magnetic insulators of 3d metals it missed by 0.7 eV on average."}, "notes": ["Spin–orbit coupling, which is left out, may change this gap.", "An atomic sphere holds only a third to three quarters of a 4d or 5d ion's spin.", "Coordinates of k are in the reciprocal axes of the conventional cell.", "The remaining notes are on the crystal's structure and ground state.", "The magnetic orders were compared without spin–orbit coupling, which is strong on W, and can change which is lowest.", "r²SCAN+U+rVV10 can choose the wrong magnetic order, or give one to a crystal that really has none.", "A U can give moments to a compound with one d electron that really has none, as it does the metal SrVO₃, and VO₂, whose ions really pair."], "caution": "The crystal's structure or ground state is in some doubt; see the notes after the results.", "values": {"band_gap_eV": 1.35, "gap_type": "indirect", "valence_top_at": "zone-boundary point k = (0.5, 0.5, 0)", "conduction_bottom_at": "Γ", "least_direct_gap_eV": 1.4, "least_direct_gap_at": "zone-boundary point k = (0, 0, 0.5)", "band_gap_with_spin_orbit_eV": null, "sizes_of_the_largest_moments_within_atomic_spheres_μB": {"W": 0.59}}, "structure": {"cell": {"a": 9.309, "b": 8.988, "c": 9.698, "beta": 88.93}, "sites": [["Na", "4e", 0, 0.5084, 0.25], ["W", "4c", 0.25, 0.25, 0], ["Cl", "8f", 0.0213, 0.1826, 0.0688], ["Cl", "8f", 0.1805, 0.5034, -0.0004], ["Cl", "8f", 0.1846, 0.2275, 0.7676]], "relaxed_in": "r²SCAN+U+rVV10 (U = 3 eV on W)", "starting_structure": "a calculated one from the Alexandria database"}, "ground_state": {"method": "r²SCAN+U+rVV10", "program": "dft", "energy_above_hull_meV_per_atom": 17, "band_gap_eV": 1.37, "band_gap_with_spin_orbit_eV": 1.34, "magnetic_order": "antiferromagnetic"}, "notes_on_the_results": {"notes": ["HSE06 with spin–orbit coupling isn't set up here for magnets. The change that the coupling makes in r²SCAN+U+rVV10 would leave a gap of 1.32 eV, but what it does to this partly filled shell there needn't hold in HSE06.", "The remaining notes are on the crystal's structure and ground state.", "The crystal's relaxation moved far from the starting structure.", "The gap in r²SCAN+U+rVV10 may be too narrow, but a U on Mo or W can also open a gap in a crystal that is really a metal."]}, "run_times": {"this_property": ["HSE06 single point with band energies (16 atoms, 30 k-points, bands at 6 k-points, spin-polarised): 2.5 min on 16 vCPUs (Intel Xeon).", "HSE06 single point with band energies (16 atoms, 30 k-points, bands at 8 k-points, spin-polarised): 1.9 min on 32 vCPUs (Intel Xeon).", "PBEsol+U single point, 2 runs (16 atoms, 8 k-points, spin-polarised): 23 to 24 s each on 4 vCPUs (Intel Xeon).", "PBEsol+U search for the lowest filling of the orbitals (16 atoms, 8 k-points, spin-polarised, light settings): 63 s on 4 vCPUs (Intel Xeon).", "Together these used 1.8 vCPU-hours."]}}